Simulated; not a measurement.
{"material": "an amorphous solid of 10.0% As, 32.5% Ge, 57.5% Se by atoms", "nominal_atomic_percent": {"As": 10.0, "Ge": 32.5, "Se": 57.5}, "how_its_cells_were_made": "A learned potential (a NEP) cooled 6 melts of about 100 atoms (starting temperature 1200 K) at 0.7 K/ps, under 0.3 GPa, and another, PET-MAD, annealed them. VASP, in r²SCAN+rVV10 without spin, then relaxed each glass's atoms and volume at 0 K. The melts were cooled under a load, which was chosen to bring six trial glasses near their measured densities. So fast a quench leaves more disorder than a real glass has, and the composition may really crystallise or unmix.", "cell": "Number 2 of 6. One cell's values scatter about the glass's.", "atoms_in_the_cell": {"As": 10, "Ge": 33, "Se": 58}, "structure": {"method": "A learned potential's quench, last relaxed in r²SCAN+rVV10 by our DFT code.", "cubic_cell_side_angstrom": 14.295, "positions_angstrom": {"As": [[4.49, 12.28, 10.41], [11.64, 4.25, 6.92], [2.01, 9.58, 9.34], [6.97, 1.09, 5.24], [6.59, 13.66, 7.08], [10.76, 4.77, 13.78], [2.4, 11.17, 11.17], [1.96, 8.65, 5.0], [9.54, 5.26, 7.77], [0.73, 12.71, 3.85]], "Ge": [[13.74, 2.49, 6.06], [13.09, 3.11, 2.63], [12.65, 13.49, 4.25], [5.17, 1.81, 1.26], [8.74, 11.8, 5.41], [0.3, 10.33, 4.35], [6.15, 9.3, 12.31], [6.34, 13.44, 2.24], [0.46, 10.33, 1.04], [1.79, 11.05, 7.37], [12.33, 5.64, 10.46], [7.88, 8.78, 9.25], [9.16, 1.25, 9.29], [6.17, 0.92, 10.76], [6.17, 6.6, 7.0], [4.31, 8.86, 9.08], [10.22, 10.35, 12.55], [2.9, 7.89, 2.85], [8.4, 4.26, 5.85], [4.4, 3.76, 12.62], [12.77, 0.54, 14.28], [2.83, 3.04, 4.1], [12.49, 13.88, 10.99], [10.61, 2.25, 2.45], [12.92, 8.28, 13.04], [2.59, 3.02, 7.37], [7.62, 10.15, 1.22], [11.48, 5.55, 4.81], [4.54, 5.45, 1.75], [13.25, 4.79, 13.59], [10.88, 10.84, 2.08], [0.93, 12.77, 10.05], [9.58, 7.51, 6.71]], "Se": [[0.72, 12.67, 1.47], [0.08, 6.82, 14.14], [9.35, 5.09, 3.8], [4.15, 0.03, 11.65], [5.84, 1.27, 8.4], [8.9, 13.2, 7.55], [8.23, 14.15, 11.12], [9.06, 1.99, 5.98], [7.49, 8.01, 5.64], [7.12, 6.52, 9.17], [4.34, 0.26, 2.87], [2.63, 9.34, 0.95], [12.94, 5.85, 8.15], [5.2, 7.33, 3.09], [12.31, 0.4, 6.2], [13.02, 11.9, 9.76], [6.52, 8.35, 0.15], [4.5, 7.94, 11.29], [6.94, 0.49, 0.37], [11.56, 1.28, 9.64], [3.34, 2.27, 14.15], [10.67, 2.34, 14.16], [12.69, 7.99, 10.71], [2.13, 4.72, 5.79], [0.63, 2.17, 8.29], [9.06, 9.33, 2.88], [1.94, 13.34, 7.94], [4.73, 5.84, 13.7], [0.45, 0.28, 11.51], [0.09, 3.21, 0.6], [11.29, 13.34, 12.92], [8.78, 11.67, 14.16], [0.51, 1.74, 3.73], [10.84, 8.49, 14.15], [3.58, 1.46, 5.9], [4.24, 3.81, 9.01], [3.35, 10.55, 5.6], [11.14, 11.57, 4.64], [2.87, 4.27, 10.86], [8.22, 13.87, 3.77], [13.91, 10.45, 13.14], [11.5, 14.14, 2.13], [6.18, 10.29, 8.57], [13.24, 9.29, 2.62], [6.02, 3.71, 2.4], [6.53, 3.0, 11.92], [13.87, 4.15, 11.41], [2.22, 5.63, 2.33], [9.93, 9.29, 8.24], [6.04, 4.45, 6.0], [13.23, 5.43, 3.26], [10.21, 4.98, 11.43], [13.83, 10.61, 6.59], [5.73, 11.6, 12.4], [11.42, 7.88, 5.28], [3.93, 7.22, 7.39], [8.36, 8.64, 11.57], [5.68, 11.23, 2.11]]}}, "density": {"method": "The volume that VASP's r²SCAN+rVV10 gave after the learned potential's quench.", "known_error": "It was about 4% under the measured density in 32 chalcogenide glasses and films.", "g_per_cm3": 4.39}, "thermal_conductivity": {"method": "Calculated by the harmonic theory of Allen and Feldman, in r²SCAN+rVV10 without spin, by our plane-wave PAW DFT code. That relaxed the cell's atoms again at its volume, to 0.003 eV/Å, and found its force constants by perturbation theory, at 300 eV and Γ. They were interpolated to 4×4×4 wavevectors, with the long-ranged forces of the Born charges. A mode's diffusivity sums its couplings to the others by the heat flux, and we gave that sum's delta function a Gaussian's standard deviation of 0.41 meV, which is four spacings of the lower half of the modes. The modes have Bose–Einstein statistics, and the structure is frozen at every temperature. Anharmonicity, the long free paths of sound waves, any electrons' heat and a film's interfaces are left out.", "known_error": "It usually reads low, and it failed its check on changes. For about 35 chalcogenide glasses and films at room temperature, it gave a median of about 0.75 of the measured value, and 0.6 to 1.15 for eight in ten. Most bulk selenides read about 0.7, as did Ge₂Sb₂Te₅, the best-measured film, while one laboratory's films and two Te-rich glasses mostly read high. It followed the changes among bulk Ge–Ga–Se glasses, but among like tellurides it did worse than assuming none. Other temperatures are unchecked, and many such glasses soften or crystallise below 600 K.", "at_300_k_w_per_m_k": 0.172, "along_x_y_and_z_at_300_k_w_per_m_k": [0.153, 0.171, 0.193], "by_temperature_w_per_m_k": {"100 K": 0.153, "150 K": 0.163, "200 K": 0.168, "250 K": 0.171, "300 K": 0.172, "400 K": 0.174, "500 K": 0.174, "600 K": 0.175}}, "dielectric_response": {"method": "Perturbation theory in r²SCAN+rVV10 by our DFT code, on one shifted k-point, with the ions' part from the harmonic modes at Γ. One soft mode can dominate that part in a cell.", "known_error": "These weren't checked against measurements, and defect levels in a quenched cell's gap can inflate them. In 99 chalcogenide cells the electronic constant was a median 6% above that of a method in VASP, and the static one 9%.", "electronic_dielectric_constant": 7.45, "static_dielectric_constant": 12.0, "mean_born_charges_e": {"As": 0.4, "Ge": 2.31, "Se": -1.38}}, "run_times": ["r²SCAN+rVV10 relaxation, perturbation theory with a field and Allen–Feldman sums in our DFT code (101 atoms): 1,122 s on 16 vCPUs (AMD EPYC)."]}